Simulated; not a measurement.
{"material": "amorphous Mg₀.₆Hf₀.₄O₁.₄ on SiGe", "family": "amorphous insulators on silicon, germanium and other cubic channels", "design": {"channel": "SiGe", "host": "Mg", "guest": "Hf", "share": 0.4, "nitrogen": 0}, "what": "one cell of amorphous Mg₀.₆Hf₀.₄O₁.₄", "formula": "Hf19Mg28O66", "method": "Quenched from the melt with the learned potential PET-MAD, which also gave the vibrations, and relaxed with its cell in r²SCAN (our DFT code). The gap with vibrations is from one snapshot, so its difference from the gap at rest is noisy. A gap is at Γ. It passes over one filled level for every 20 anions, and up to as many empty ones that are spread over fewer than ten atoms. The optical permittivity is from r²SCAN in VASP.", "check_against_measurements": {"summary": "This method failed its check, against internal photoemission from one group on 12 channels and photoemission from seven groups on silicon. Between channels, a change in the insulator's conduction edge over the channel's valence edge was 0.68 eV off (root mean square), where 0.5 was allowed and predicting no change gives 0.70. A change of insulator was 0.69 eV off for electrons, against 0.64, and 0.87 for holes, against 0.92. Without silica, both were about twice as far off as predicting no change. Against internal photoemission, the conduction edges of insulators other than silica lay 0.5 eV too low on silicon, on average, and 0.5 eV too high on germanium. Barriers for holes were 0.7 eV too high on average, and Al₂O₃'s and HfO₂'s on silicon 0.9 to 2.3 eV too high. Nine of the alloy channels weren't compared, SiGe among them. The channel's gap, which the barrier for electrons subtracts, is unchecked, as are the density, the permittivity and the bonds.", "properties": {}}, "caveats": ["By our own rule, a cell is partly crystallised if its cations' strongest Bragg peak is over half a perfect crystal's. Glassy ones have 0.15 to 0.4 of it, and some lie between.", "The hybrid's gaps of these glasses can miss those of real films by about 2 eV either way. Silica's is 9.9 eV against a measured 8.9 (Afanas'ev and Stesmans, 2000)."], "quench_ps": 14.7, "partly_crystallised": false, "density_g_cm3": 6.168, "optical_permittivity_zz": 3.442, "gap_ev": {"r2scan": 4.409, "hse06": 5.404, "dielectric_dependent_pbe0": 6.524, "dielectric_dependent_pbe0_with_vibrations": 6.208}, "cations": {"Hf": {"anions_around": 6.105, "median_bond_angstrom": 2.098}, "Mg": {"anions_around": 4.75, "median_bond_angstrom": 2.04}}, "largest_force_left_ev_angstrom": 0.016, "structure_from_learned_potential": {"lattice_angstrom": [[11.147, 0.0, 0.0], [0.0, 11.147, 0.0], [0.0, 0.0, 11.147]], "sites_fractional": [["O", 0.6084, 0.9224, 0.7377], ["O", 0.3138, 0.7938, 0.8571], ["Mg", 0.2971, 0.621, 0.8038], ["Mg", 0.793, 0.8981, 0.7795], ["Hf", 0.7378, 0.1255, 0.5693], ["O", 0.4939, 0.3657, 0.0448], ["O", 0.2754, 0.4384, 0.1887], ["Mg", 0.3086, 0.1502, 0.7628], ["Hf", 0.2214, 0.5138, 0.0333], ["O", 0.9424, 0.5215, 0.6516], ["Hf", 0.9388, 0.4171, 0.0234], ["O", 0.9876, 0.286, 0.7259], ["O", 0.7143, 0.5863, 0.0626], ["Hf", 0.0462, 0.7189, 0.0462], ["Hf", 0.4691, 0.1972, 0.4625], ["Hf", 0.8373, 0.6234, 0.5453], ["Mg", 0.9396, 0.9565, 0.0823], ["O", 0.1635, 0.1129, 0.8655], ["Hf", 0.3203, 0.4138, 0.5934], ["O", 0.6387, 0.3972, 0.8204], ["O", 0.6556, 0.5671, 0.5477], ["O", 0.3059, 0.2285, 0.5464], ["Mg", 0.3472, 0.0722, 0.2578], ["Mg", 0.669, 0.4181, 0.1274], ["O", 0.8406, 0.4032, 0.1632], ["O", 0.4239, 0.7734, 0.6684], ["O", 0.6493, 0.2273, 0.4133], ["Hf", 0.6665, 0.41, 0.4503], ["O", 0.0404, 0.5462, 0.1197], ["O", 0.3569, 0.9994, 0.6845], ["O", 0.0611, 0.8349, 0.7442], ["O", 0.7793, 0.0136, 0.1318], ["Mg", 0.3053, 0.8271, 0.0489], ["O", 0.1867, 0.6577, 0.6766], ["O", 0.2243, 0.6818, 0.0904], ["Mg", 0.9108, 0.3471, 0.3079], ["Mg", 0.6943, 0.836, 0.394], ["O", 0.8049, 0.7053, 0.3769], ["O", 0.1164, 0.3514, 0.0048], ["O", 0.1154, 0.8919, 0.012], ["O", 0.2009, 0.1124, 0.3563], ["O", 0.4926, 0.3735, 0.523], ["Hf", 0.0236, 0.0949, 0.3267], ["Mg", 0.121, 0.2844, 0.8404], ["O", 0.0824, 0.3333, 0.2837], ["O", 0.7405, 0.1573, 0.768], ["O", 0.8638, 0.1794, 0.304], ["Mg", 0.0062, 0.8973, 0.5657], ["Mg", 0.199, 0.8336, 0.3346], ["Mg", 0.259, 0.0358, 0.5131], ["Mg", 0.179, 0.0599, 0.0327], ["O", 0.632, 0.8126, 0.2269], ["Mg", 0.4736, 0.8782, 0.3112], ["O", 0.8716, 0.0095, 0.6232], ["O", 0.023, 0.9236, 0.3762], ["O", 0.7755, 0.3052, 0.5926], ["O", 0.1576, 0.4353, 0.5104], ["Hf", 0.6286, 0.913, 0.0756], ["Hf", 0.8043, 0.3299, 0.7792], ["O", 0.648, 0.238, 0.1462], ["Hf", 0.5086, 0.807, 0.8366], ["O", 0.8494, 0.4589, 0.4341], ["O", 0.4219, 0.0207, 0.4279], ["Mg", 0.5752, 0.0957, 0.789], ["O", 0.5327, 0.0362, 0.1931], ["O", 0.1292, 0.0143, 0.6312], ["O", 0.8644, 0.27, 0.9458], ["O", 0.9239, 0.7134, 0.9164], ["O", 0.2359, 0.8398, 0.5072], ["Mg", 0.4978, 0.9356, 0.5843], ["O", 0.4526, 0.2079, 0.8658], ["Hf", 0.7039, 0.1155, 0.2649], ["Mg", 0.4416, 0.4001, 0.2285], ["Mg", 0.9697, 0.7558, 0.3425], ["Mg", 0.1746, 0.6451, 0.5036], ["O", 0.8932, 0.986, 0.9074], ["O", 0.8173, 0.7154, 0.7116], ["Hf", 0.4891, 0.6447, 0.5655], ["Mg", 0.0536, 0.9719, 0.8493], ["O", 0.3179, 0.8943, 0.2243], ["Hf", 0.4655, 0.3959, 0.8558], ["O", 0.5388, 0.7946, 0.4641], ["Hf", 0.2421, 0.8523, 0.6884], ["O", 0.58, 0.6484, 0.8231], ["O", 0.7106, 0.0059, 0.4211], ["O", 0.4173, 0.2415, 0.2976], ["Hf", 0.4973, 0.1806, 0.0565], ["Mg", 0.7861, 0.1157, 0.9507], ["O", 0.4709, 0.8624, 0.0075], ["Hf", 0.0123, 0.6582, 0.756], ["O", 0.1198, 0.5901, 0.892], ["O", 0.6967, 0.8177, 0.9354], ["Mg", 0.9801, 0.3752, 0.5648], ["O", 0.9257, 0.783, 0.1639], ["O", 0.6114, 0.0684, 0.9643], ["O", 0.3645, 0.5261, 0.9339], ["O", 0.0518, 0.0899, 0.1498], ["Mg", 0.1335, 0.508, 0.2799], ["O", 0.4199, 0.5191, 0.7057], ["O", 0.3137, 0.1506, 0.0976], ["O", 0.3502, 0.5755, 0.4859], ["Mg", 0.0061, 0.1339, 0.6407], ["Mg", 0.7606, 0.6851, 0.2009], ["Hf", 0.7447, 0.6397, 0.8959], ["O", 0.1255, 0.6721, 0.3365], ["O", 0.0138, 0.2115, 0.4842], ["O", 0.5997, 0.4561, 0.2916], ["Mg", 0.1883, 0.2737, 0.1574], ["O", 0.9872, 0.7243, 0.5329], ["O", 0.8622, 0.4911, 0.8757], ["O", 0.2813, 0.3381, 0.7621], ["O", 0.5632, 0.1149, 0.6071], ["Mg", 0.1704, 0.2753, 0.4287]]}, "structure_after_r2scan": {"lattice_angstrom": [[11.169, 0.016, -0.122], [0.016, 11.224, 0.089], [-0.122, 0.089, 11.015]], "sites_fractional": [["O", 0.6076, 0.9255, 0.7403], ["O", 0.3122, 0.7925, 0.8568], ["Mg", 0.292, 0.6208, 0.8055], ["Mg", 0.7884, 0.8957, 0.785], ["Hf", 0.7386, 0.1272, 0.5742], ["O", 0.4895, 0.3615, 0.0479], ["O", 0.278, 0.4397, 0.197], ["Mg", 0.305, 0.1513, 0.761], ["Hf", 0.2221, 0.5163, 0.0385], ["O", 0.9535, 0.5237, 0.6465], ["Hf", 0.9436, 0.4111, 0.0268], ["O", 0.9815, 0.287, 0.7318], ["O", 0.7012, 0.585, 0.0547], ["Hf", 0.0445, 0.7164, 0.0478], ["Hf", 0.4707, 0.1971, 0.4586], ["Hf", 0.839, 0.6221, 0.5433], ["Mg", 0.9357, 0.9491, 0.0893], ["O", 0.1537, 0.1128, 0.8576], ["Hf", 0.3295, 0.4175, 0.5851], ["O", 0.6345, 0.3976, 0.828], ["O", 0.6612, 0.5618, 0.5494], ["O", 0.3093, 0.2307, 0.5403], ["Mg", 0.3494, 0.0675, 0.2557], ["Mg", 0.6687, 0.4145, 0.119], ["O", 0.8399, 0.411, 0.162], ["O", 0.4206, 0.7822, 0.6678], ["O", 0.6519, 0.2275, 0.4137], ["Hf", 0.667, 0.4106, 0.4482], ["O", 0.0432, 0.5441, 0.1192], ["O", 0.3584, 0.0029, 0.6873], ["O", 0.0612, 0.8398, 0.7433], ["O", 0.7773, 0.0067, 0.1394], ["Mg", 0.3022, 0.8282, 0.0473], ["O", 0.1867, 0.6638, 0.6716], ["O", 0.2246, 0.6827, 0.0924], ["Mg", 0.9099, 0.3472, 0.3073], ["Mg", 0.6972, 0.8356, 0.3951], ["O", 0.8033, 0.7008, 0.3735], ["O", 0.1237, 0.3514, 0.0053], ["O", 0.1131, 0.8911, 0.0142], ["O", 0.2021, 0.1188, 0.3495], ["O", 0.4952, 0.3718, 0.5177], ["Hf", 0.024, 0.0992, 0.3225], ["Mg", 0.1235, 0.2894, 0.8392], ["O", 0.0792, 0.3282, 0.2766], ["O", 0.7359, 0.1565, 0.7736], ["O", 0.8633, 0.1809, 0.3035], ["Mg", 0.0016, 0.9045, 0.5639], ["Mg", 0.1924, 0.8386, 0.3293], ["Mg", 0.2623, 0.0384, 0.5077], ["Mg", 0.171, 0.0633, 0.0311], ["O", 0.6257, 0.8062, 0.2294], ["Mg", 0.4702, 0.8693, 0.3186], ["O", 0.8752, 0.0157, 0.6316], ["O", 0.0213, 0.9271, 0.3701], ["O", 0.7753, 0.3074, 0.5976], ["O", 0.178, 0.4466, 0.4825], ["Hf", 0.6262, 0.9091, 0.078], ["Hf", 0.7993, 0.3256, 0.7886], ["O", 0.6538, 0.2342, 0.14], ["Hf", 0.5067, 0.8101, 0.8356], ["O", 0.8493, 0.4558, 0.4329], ["O", 0.4232, 0.0209, 0.427], ["Mg", 0.5706, 0.0956, 0.7902], ["O", 0.5342, 0.034, 0.1952], ["O", 0.132, 0.0154, 0.6196], ["O", 0.8649, 0.2644, 0.9546], ["O", 0.9213, 0.7085, 0.914], ["O", 0.2407, 0.8426, 0.5017], ["Mg", 0.4987, 0.9375, 0.5845], ["O", 0.4494, 0.2061, 0.8672], ["Hf", 0.7044, 0.1137, 0.267], ["Mg", 0.446, 0.4012, 0.2261], ["Mg", 0.9676, 0.7564, 0.3443], ["Mg", 0.1995, 0.6525, 0.498], ["O", 0.8859, 0.9804, 0.9137], ["O", 0.8166, 0.7125, 0.7088], ["Hf", 0.5045, 0.6482, 0.5894], ["Mg", 0.0447, 0.9674, 0.8547], ["O", 0.3174, 0.8933, 0.2245], ["Hf", 0.4599, 0.3925, 0.8595], ["O", 0.5489, 0.7954, 0.4752], ["Hf", 0.2415, 0.8574, 0.686], ["O", 0.5855, 0.6581, 0.7904], ["O", 0.7143, 0.0049, 0.4264], ["O", 0.426, 0.2372, 0.2858], ["Hf", 0.496, 0.1768, 0.0602], ["Mg", 0.7834, 0.1121, 0.9605], ["O", 0.4676, 0.8655, 0.007], ["Hf", 0.0148, 0.6634, 0.7497], ["O", 0.1219, 0.5925, 0.8894], ["O", 0.6905, 0.8102, 0.9373], ["Mg", 0.956, 0.3689, 0.5685], ["O", 0.9237, 0.7779, 0.1628], ["O", 0.6086, 0.0652, 0.9671], ["O", 0.3638, 0.5248, 0.9376], ["O", 0.0434, 0.086, 0.1461], ["Mg", 0.1379, 0.5045, 0.2946], ["O", 0.4191, 0.5167, 0.7116], ["O", 0.3108, 0.1466, 0.0938], ["O", 0.3699, 0.5844, 0.4937], ["Mg", 0.0139, 0.1363, 0.6476], ["Mg", 0.7498, 0.6733, 0.2012], ["Hf", 0.7439, 0.6367, 0.889], ["O", 0.1244, 0.6753, 0.3365], ["O", 0.0137, 0.2175, 0.4879], ["O", 0.6046, 0.4567, 0.2855], ["Mg", 0.2007, 0.2757, 0.1628], ["O", 0.9781, 0.7351, 0.5349], ["O", 0.8598, 0.4854, 0.8798], ["O", 0.2806, 0.3372, 0.7559], ["O", 0.5638, 0.1165, 0.606], ["Mg", 0.1672, 0.278, 0.4302]]}, "run_times": ["r²SCAN and HSE06 on the channel's crystal in our DFT code (8 atoms): 40 s on 16 vCPUs (AMD EPYC).", "melt, quench and vibrations of the glass with PET-MAD, 6 runs (113 atoms): 3,678 to 3,972 s each on 4 vCPUs (AMD EPYC).", "r²SCAN relaxation of the glass in our DFT code, 6 runs (113 atoms): 161 to 482 s each on 16 vCPUs (AMD EPYC, Intel Xeon).", "levels of the glass in our DFT code, once with HSE06 and twice with dielectric-dependent PBE0, 6 runs (113 atoms): 420 to 601 s each on 16 vCPUs (AMD EPYC).", "melt and quench of the insulator on the channel with PET-MAD, 10 runs (236 atoms): 1,159 to 1,449 s each on 16 vCPUs (AMD EPYC).", "r²SCAN relaxation of the stack in our DFT code, 10 runs (236 atoms): 202 to 686 s each on 16 vCPUs (AMD EPYC, Intel Xeon)."]}